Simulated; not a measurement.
{"formula": "LiAl", "space_group": "Fd-3m", "property": "surface energy and work function", "of": {"face": "(1 1 0)", "termination": "LiAl, with LiAl at 2.24 Å beneath it as cut"}, "method": {"name": "r²SCAN on a slab", "program": "dft", "known_error": "In our r²SCAN tests, work functions were 0.2 eV too low on average and up to 0.7 (37 faces of 16 crystals), and five elements' mean surface energies within 21% of measurement; compounds' are untested."}, "notes": ["The surface stress is rough: in our test on one face of a metal, it went from 0.8 to 1.9 N/m with the mesh and the thickness.", "The cut breaks 42.2 Li–Al (2.75 to 3.17 Å), 7.0 Al–Al (2.75 Å) and 7.0 Li–Li (2.75 Å) bonds per nm², for the two new faces together.", "The slab is bare and stoichiometric. A learned potential (PET-OMat) chose its cut and starting positions, from which r²SCAN relaxed it. A reconstruction may have been missed, and no other thickness was tried."], "values": {"surface_energy_J_per_m2": 0.81, "work_function_eV": 4.09, "tensile_surface_stress_averaged_over_directions_N_per_m": 1.0, "outer_atoms_move_out_from_slab_middle_A": {"Li": 0.19, "Al": -0.04}}, "structure": {"origin_choice": 2, "cell": {"a": 6.343}, "sites": [["Li", "8a", 0.125, 0.125, 0.125], ["Al", "8b", 0.375, 0.375, 0.375]], "relaxed_in": "r²SCAN", "starting_structure": "a calculated one from the Materials Project", "slab": {"atoms": 28, "thickness_A": 15.7, "surface_cell": {"a": 4.49, "b": 6.34, "gamma": 90.0}}}, "ground_state": {"method": "r²SCAN", "program": "dft", "energy_above_hull_meV_per_atom": 0, "magnetic_order": "none"}, "run_times": {"this_property": ["The learned potential PET-OMat, first guess at the structure, which DFT may not use (4 atoms): 7 s on 4 vCPUs (Intel Xeon).", "The learned potential PET-OMat, screening and relaxations of candidate slabs, 3 runs (at most 112 atoms): from 31 s (1 face) to 72 s (8 faces) on 16 vCPUs (AMD EPYC), summing to 2.2 min.", "r²SCAN relaxation in a fixed cell, 2 runs (cell with vacuum, 4 steps): 7 s (16 atoms, 81 k-points) and 24 s (28 atoms, 54 k-points) on 4 vCPUs.", "r²SCAN relaxation in a fixed cell (20 atoms, 81 k-points, cell with vacuum, 4 steps): 10 s on 16 vCPUs (AMD EPYC).", "r²SCAN single point, 5 runs: from 9 s (16 atoms, 169 k-points, cell with vacuum) to 56 s (28 atoms, 117 k-points, cell with vacuum) on 4 vCPUs, summing to 2.3 min.", "r²SCAN single point (20 atoms, 169 k-points, cell with vacuum): 13 s on 16 vCPUs (AMD EPYC).", "Together these used 54 vCPU-minutes.", "These runs were for 3 cuts of its faces together."]}}